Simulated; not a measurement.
{"material": "amorphous SiO₂/largely crystalline HfO₂ with an oxide layer of 75% Pa and 25% Eu", "family": "dipole layers between amorphous silica and largely crystalline hafnia", "design": {"dopant": "Pa", "codopant": "Eu", "share": 25}, "added_cations_1e14_per_cm2": {"Eu": 1.81, "Pa": 5.44}, "method": "Learned potentials made this structure. NEP89 quenched the two films, and PET-MAD relaxed them, and then, with every mass set to 25 u, melted the middle of the stack at 5000 K, held it at 3200 K for 4.5 ps, cooled it to 1400 K in 9 ps and then to 100 K, and relaxed it. r²SCAN in VASP at 420 eV (PAW, Γ point, dipole correction) then relaxed it for up to 12 steps, towards 0.12 eV/Å. Atoms tagged 0 stayed where the potentials put them, and those tagged 2 moved as one body. A threshold shift is the vacuum step of a blank, which is the same stack with a layer of HfO₂, less this stack's. The learned potential is poor for open 4f shells, so it melted Y in place of Eu, and only the DFT relaxation tells the two apart. There Eu is trivalent, with its 4f electrons held in the core, so their levels are left out of the gap. Our DFT code has no PAW file of Eu, Gd or Yb with 4f in the core, so VASP calculated these cells. The undoped ones are our DFT code's.", "check_against_measurements": "This method missed its check: for six elements, differences between mean shifts were 0.32 V off, where 0.25 was allowed and predicting no change gives 0.44. That supports a large change's direction, and not its size. The other quantities are unchecked. No measured shift was compared for Eu. No measured shift was compared for Pa.", "limits": "There is no silicon channel, gate metal or fixed charge, and the layer was put at the interface by hand. The potentials have no explicit long-range electrostatics. PET-MAD's energies favour large dipoles more than r²SCAN's do, so it probably exaggerates differences between layers. The slab's free faces can set its gap. The melt's height is fixed by an assumed volume for each oxide, which the added thickness mostly repeats.", "note": "This is one small glass. Its step scatters from glass to glass by 0.6 to 1.2 V, depending on the layer, so only the mean of many is a prediction. A state's shares are of its weight inside VASP's PAW spheres, and another division would give other shares.", "zero_of_the_shifts": "The blank only adds HfO₂ to HfO₂, which should shift nothing, yet its vacuum step lies 0.26 ± 0.05 V from that of the stack with no layer, for an unknown cause. So the zero of these shifts is unsure by about that much, and those from the blank were mostly more negative than the measured ones.", "threshold_shift_of_all_cells_V": {"mean": -0.34, "standard_error": 0.055, "cells": 128, "mean_from_the_stack_with_no_layer": -0.075}, "r2SCAN": {"vacuum_step_hafnia_less_silica_eV": -1.592, "slab_gap_eV": 3.049, "highest_filled_state_shares": {"O": 0.84, "Si": 0.01, "Hf": 0.01, "Eu": 0.01, "Pa": 0.14}, "lowest_empty_state_shares": {"O": 0.02, "Si": 0.0, "Hf": 0.02, "Eu": 0.0, "Pa": 0.96}, "threshold_shift_V": 0.099, "largest_force_left_eV_per_angstrom": 0.311, "dopants": {"Eu": {"effective_coordination_number": 5.59, "oxygen_bond_angstrom": 2.319, "share_of_its_oxygens_on_Si": 0.42, "share_of_its_oxygens_on_Hf": 0.58}, "Pa": {"effective_coordination_number": 5.63, "oxygen_bond_angstrom": 2.184, "share_of_its_oxygens_on_Si": 0.32, "share_of_its_oxygens_on_Hf": 0.65}}, "Si_O_Si_bridges": 41, "oxygens_on_one_Si": 14, "O_O_bonds": 0}, "HSE06_on_that_structure": {"slab_gap_eV": 4.56}, "structure_from_the_learned_potentials": {"cell_angstrom": [10.5, 10.5, 30.0], "elements": "O Si Si O O Si Si O O Si O O Si O O O O O Si O O O O O O O O O Si O O Si O O O Si Si O O O Si O O O Si O O Si O O Si Si Si O Si O O O O Si O O Si Si Si O Si Si O O O O Hf Hf O Hf Hf O O O Hf Hf O O O O O O O O O O Hf O O O Hf Hf Hf O O O O O O Hf O Hf O O O O O O O O O Hf Hf Hf O O O Hf O O O Hf O O Hf Hf Hf O O Hf O O Hf O O Hf O Hf O O O O O O Eu O O O Eu O Pa O Pa O O O O O O O Pa Pa Pa Pa", "tags": "10001011111010010011000010101010111011110000100001011100011010100010011012111211221212221212222112122111222112121122222121111112121121222211112211111111111111111111111111", "positions_angstrom": [[10.084, 0.058, 10.203], [2.773, 7.508, 6.323], [5.548, 6.995, 7.128], [3.584, 1.217, 8.068], [3.467, 0.441, 10.554], [3.217, 6.475, 8.834], [9.923, 4.906, 10.875], [6.171, 7.547, 15.759], [3.521, 0.976, 13.247], [5.3, 8.051, 14.458], [7.666, 2.633, 9.406], [2.497, 7.604, 7.923], [2.252, 7.085, 14.207], [8.548, 8.969, 6.166], [0.393, 4.509, 6.902], [1.688, 7.077, 12.65], [6.854, 7.806, 7.64], [10.115, 5.268, 9.265], [3.666, 1.709, 9.584], [5.243, 1.866, 15.371], [9.142, 8.653, 8.736], [6.147, 5.694, 6.366], [2.276, 0.732, 5.936], [8.913, 0.657, 7.703], [0.799, 4.202, 11.272], [10.33, 0.14, 5.558], [1.569, 8.277, 15.079], [8.212, 4.478, 7.609], [2.647, 0.451, 11.949], [4.796, 1.503, 5.786], [8.82, 3.841, 11.438], [2.027, 4.667, 6.856], [2.985, 6.978, 10.385], [8.576, 8.831, 11.52], [5.088, 2.278, 10.087], [0.05, 9.358, 9.156], [6.197, 3.34, 9.638], [1.493, 1.607, 11.879], [7.465, 5.246, 13.25], [3.03, 3.158, 15.383], [6.69, 4.342, 7.066], [7.545, 0.778, 5.442], [4.416, 7.71, 6.171], [2.776, 3.269, 6.446], [8.705, 10.387, 11.104], [5.593, 3.934, 8.209], [2.401, 5.958, 5.888], [9.656, 5.201, 7.718], [9.346, 6.672, 7.107], [6.673, 2.81, 12.982], [8.824, 0.057, 6.171], [1.952, 3.11, 11.325], [1.97, 7.939, 11.281], [0.858, 8.339, 10.154], [1.202, 10.078, 6.263], [2.55, 5.073, 8.344], [4.798, 6.534, 8.488], [9.59, 6.266, 11.679], [2.48, 2.778, 9.809], [6.364, 1.635, 6.199], [6.383, 4.382, 10.873], [6.475, 1.238, 7.781], [7.384, 4.038, 12.156], [3.366, 1.736, 6.553], [7.773, 1.135, 8.765], [0.888, 9.844, 7.854], [2.02, 4.386, 15.892], [8.456, 7.984, 7.431], [6.737, 3.186, 5.954], [8.465, 0.742, 12.444], [7.535, 0.146, 9.996], [1.851, 8.677, 5.67], [4.575, 3.047, 20.526], [4.599, 2.046, 24.132], [1.338, 0.668, 15.766], [8.007, 3.0, 20.306], [1.071, 8.338, 20.324], [2.848, 0.897, 24.556], [5.287, 4.611, 15.214], [7.853, 9.24, 18.618], [2.846, 9.963, 23.029], [6.351, 9.962, 23.027], [4.69, 9.753, 19.014], [4.598, 3.298, 22.55], [4.306, 1.705, 17.954], [6.351, 8.589, 24.497], [9.849, 8.588, 24.508], [8.109, 8.55, 22.545], [6.393, 4.241, 17.478], [2.846, 6.15, 24.557], [6.2, 1.854, 20.305], [4.599, 0.574, 22.741], [9.846, 4.708, 23.033], [8.098, 5.826, 22.737], [6.349, 0.897, 24.555], [2.796, 9.691, 20.799], [8.179, 8.505, 20.46], [4.598, 7.296, 24.129], [4.563, 3.501, 16.936], [1.09, 8.55, 22.545], [8.101, 3.3, 22.548], [9.867, 9.583, 20.956], [9.753, 7.165, 20.055], [1.136, 9.613, 18.781], [1.097, 0.577, 22.74], [2.845, 4.709, 23.035], [4.597, 5.824, 22.742], [1.242, 2.938, 20.31], [6.289, 4.392, 20.875], [6.35, 3.338, 24.503], [4.617, 6.817, 18.932], [8.1, 0.577, 22.737], [1.42, 7.036, 18.533], [2.994, 9.84, 17.1], [1.097, 3.299, 22.553], [2.844, 8.589, 24.497], [6.348, 6.148, 24.556], [8.1, 2.044, 24.131], [6.348, 4.71, 23.032], [6.329, 5.657, 19.138], [4.599, 8.549, 22.545], [7.578, 6.7, 17.781], [0.929, 4.598, 19.243], [8.081, 8.621, 16.541], [9.86, 2.666, 20.757], [1.259, 1.758, 18.664], [3.018, 1.8, 20.518], [8.1, 7.296, 24.128], [9.929, 7.7, 17.045], [9.844, 3.336, 24.507], [0.864, 9.184, 16.758], [2.79, 0.345, 19.02], [1.095, 7.297, 24.13], [2.863, 4.398, 20.904], [9.845, 6.144, 24.558], [9.848, 9.958, 23.031], [9.848, 0.893, 24.558], [1.096, 5.825, 22.742], [4.684, 8.285, 20.413], [9.616, 10.143, 16.672], [6.44, 9.694, 20.904], [2.829, 5.73, 19.214], [2.848, 3.339, 24.508], [1.097, 2.043, 24.135], [6.237, 7.811, 13.146], [8.922, 4.676, 16.677], [8.358, 4.754, 19.438], [8.498, 2.03, 15.309], [0.678, 3.758, 16.426], [3.151, 3.711, 12.175], [10.13, 1.866, 16.917], [6.556, 7.176, 20.497], [8.126, 9.359, 14.531], [2.816, 7.18, 20.678], [4.535, 3.226, 13.606], [3.876, 7.279, 14.261], [7.312, 0.843, 14.32], [2.316, 9.368, 12.064], [8.366, 7.429, 13.013], [6.804, 10.376, 16.599], [8.615, 6.885, 15.057], [2.981, 4.89, 17.154], [1.898, 5.608, 14.826], [5.002, 9.649, 14.644], [4.501, 4.277, 18.966], [8.172, 1.827, 18.593], [6.472, 0.45, 18.582], [9.862, 5.877, 18.218], [7.215, 5.323, 15.736], [3.419, 0.483, 15.416]]}, "structure_after_r2SCAN": {"cell_angstrom": [10.5, 10.5, 30.0], "elements": "O Si Si O O Si Si O O Si O O Si O O O O O Si O O O O O O O O O Si O O Si O O O Si Si O O O Si O O O Si O O Si O O Si Si Si O Si O O O O Si O O Si Si Si O Si Si O O O O Hf Hf O Hf Hf O O O Hf Hf O O O O O O O O O O Hf O O O Hf Hf Hf O O O O O O Hf O Hf O O O O O O O O O Hf Hf Hf O O O Hf O O O Hf O O Hf Hf Hf O O Hf O O Hf O O Hf O Hf O O O O O O Eu O O O Eu O Pa O Pa O O O O O O O Pa Pa Pa Pa", "tags": "10001011111010010011000010101010111011110000100001011100011010100010011012111211221212221212222112122111222112121122222121111112121121222211112211111111111111111111111111", "positions_angstrom": [[10.192, 0.1, 10.167], [2.773, 7.508, 6.323], [5.548, 6.995, 7.128], [3.584, 1.217, 8.068], [3.406, 0.313, 10.507], [3.217, 6.475, 8.834], [9.98, 4.864, 10.837], [6.375, 6.994, 15.026], [3.703, 0.725, 13.16], [5.324, 7.663, 13.967], [7.614, 2.626, 9.395], [2.497, 7.604, 7.923], [2.394, 6.592, 13.956], [8.548, 8.969, 6.166], [0.393, 4.509, 6.902], [1.643, 6.845, 12.527], [6.854, 7.806, 7.64], [10.115, 5.268, 9.265], [3.598, 1.623, 9.592], [5.604, 1.49, 15.148], [9.142, 8.653, 8.736], [6.147, 5.694, 6.366], [2.276, 0.732, 5.936], [8.913, 0.657, 7.703], [0.804, 4.123, 11.312], [10.33, 0.14, 5.558], [1.894, 7.697, 15.016], [8.212, 4.478, 7.609], [2.673, 0.299, 11.953], [4.796, 1.503, 5.786], [8.87, 3.756, 11.272], [2.027, 4.667, 6.856], [3.007, 6.958, 10.374], [8.775, 8.824, 11.502], [5.019, 2.221, 10.108], [0.05, 9.358, 9.156], [6.127, 3.278, 9.618], [1.563, 1.514, 11.984], [7.526, 5.104, 13.106], [3.307, 2.661, 15.212], [6.69, 4.342, 7.066], [7.545, 0.778, 5.442], [4.416, 7.71, 6.171], [2.776, 3.269, 6.446], [8.857, 10.376, 11.094], [5.593, 3.934, 8.209], [2.401, 5.958, 5.888], [9.656, 5.201, 7.718], [9.346, 6.672, 7.107], [6.951, 2.578, 12.863], [8.824, 0.057, 6.171], [1.943, 3.017, 11.353], [1.928, 7.837, 11.249], [0.845, 8.29, 10.119], [1.202, 10.078, 6.263], [2.55, 5.073, 8.344], [4.798, 6.534, 8.488], [9.594, 6.211, 11.624], [2.384, 2.655, 9.82], [6.364, 1.635, 6.199], [6.324, 4.256, 10.914], [6.475, 1.238, 7.781], [7.475, 3.876, 12.038], [3.366, 1.736, 6.553], [7.773, 1.135, 8.765], [0.888, 9.844, 7.854], [2.371, 3.946, 15.693], [8.456, 7.984, 7.431], [6.737, 3.186, 5.954], [8.744, 0.698, 12.469], [7.631, 0.181, 10.049], [1.851, 8.677, 5.67], [5.028, 2.516, 20.205], [5.088, 1.345, 23.823], [1.679, 0.155, 15.632], [8.473, 2.652, 20.024], [1.496, 7.75, 20.041], [3.337, 0.196, 24.247], [5.543, 4.199, 15.005], [8.304, 8.718, 18.361], [3.335, 9.262, 22.72], [6.84, 9.26, 22.718], [5.113, 9.285, 18.802], [5.088, 2.598, 22.241], [4.655, 1.223, 17.669], [6.84, 7.888, 24.188], [10.338, 7.887, 24.199], [8.599, 7.85, 22.236], [6.825, 3.77, 17.134], [3.336, 5.449, 24.248], [6.674, 1.381, 20.015], [5.088, -0.127, 22.432], [10.335, 4.007, 22.724], [8.587, 5.125, 22.428], [6.839, 0.196, 24.246], [3.26, 9.101, 20.533], [8.664, 7.872, 20.16], [5.087, 6.595, 23.82], [4.997, 3.076, 16.658], [1.58, 7.849, 22.236], [8.59, 2.6, 22.239], [10.327, 8.966, 20.673], [10.215, 6.586, 19.729], [1.519, 9.132, 18.606], [1.587, -0.124, 22.431], [3.334, 4.008, 22.726], [5.086, 5.122, 22.433], [1.73, 2.549, 20.068], [6.765, 3.847, 20.556], [6.839, 2.637, 24.194], [5.058, 6.35, 18.602], [8.59, -0.124, 22.428], [1.888, 6.573, 18.189], [3.335, 9.345, 16.923], [1.586, 2.598, 22.244], [3.333, 7.888, 24.188], [6.837, 5.447, 24.247], [8.59, 1.343, 23.822], [6.837, 4.009, 22.723], [6.749, 5.159, 18.781], [5.089, 7.848, 22.236], [7.704, 6.315, 17.317], [1.516, 4.154, 18.901], [8.521, 8.239, 16.264], [10.344, 2.963, 20.596], [1.613, 1.261, 18.551], [3.487, 1.283, 20.259], [8.589, 6.595, 23.819], [10.267, 7.247, 16.914], [10.333, 2.635, 24.198], [1.278, 8.672, 16.604], [3.196, -0.18, 18.836], [1.584, 6.596, 23.821], [3.362, 3.845, 20.603], [10.334, 5.444, 24.248], [10.338, 9.257, 22.722], [10.337, 0.192, 24.249], [1.585, 5.124, 22.432], [5.116, 7.74, 20.105], [9.992, 9.63, 16.352], [6.942, 9.14, 20.582], [3.306, 5.253, 18.89], [3.337, 2.638, 24.199], [1.587, 1.342, 23.826], [6.168, 7.761, 12.579], [9.363, 4.501, 16.245], [8.712, 4.324, 18.949], [8.759, 1.747, 15.312], [1.045, 3.403, 16.377], [3.175, 3.661, 12.109], [10.486, 1.372, 16.772], [7.01, 6.623, 20.165], [8.214, 9.086, 14.283], [3.278, 6.626, 20.368], [4.728, 2.936, 13.303], [3.996, 6.763, 13.764], [7.558, 0.622, 14.266], [2.267, 9.233, 12.081], [8.248, 7.329, 12.828], [7.172, 9.985, 16.427], [8.906, 6.72, 14.789], [3.422, 4.486, 16.849], [2.127, 5.091, 14.567], [4.978, 9.173, 14.477], [4.956, 3.807, 18.669], [8.766, 1.304, 18.523], [6.953, -0.092, 18.468], [10.408, 5.327, 17.838], [7.496, 5.06, 15.452], [3.753, 0.171, 15.364]]}, "run_times": ["melt and quench of 2 cells with the learned potential PET-MAD, 64 runs (170 atoms): 2,748 to 5,863 s each on 4 vCPUs (AMD EPYC, Intel Xeon).", "r²SCAN relaxation in VASP, 128 runs (170 atoms): 1,240 to 6,112 s each on 16 vCPUs (AMD EPYC, Intel Xeon).", "HSE06 single point in VASP, 4 runs (170 atoms): 1,778 to 3,280 s each on 16 vCPUs (AMD EPYC)."]}